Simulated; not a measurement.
{"title": "On amorphous SiO₂ with 4.1 F per nm², Ga(NMe₂)₃ hands one NMe₂ to one Si atom, and leaves with one of the surface's halogen atoms", "sort": "barrier of a ligand exchange", "process": "A model of a step in thermal atomic layer etching. Materials and reagents are varied systematically, so this pair needn't be a known or workable etch.", "equation": "F* + Ga(NMe₂)₃ → NMe₂* + GaF(NMe₂)₂", "notation": "A star marks what is bound to the surface. Each gas is the one written molecule, though some would condense or form dimers, as those of Al and Ga do strongly. NMe₂ is dimethylamide.", "surface": "amorphous SiO₂ with 4.1 F per nm². The reacting atom is one of the top Si atoms, chosen for its bonds to F. It starts with 3 O and 1 F as neighbours, of which 1 F is terminal. Only paths that hand the ligand to that atom were searched.", "series": [{"series": "On fluorides and fluorinated surfaces, Ga(NMe₂)₃ hands one NMe₂ to a metal atom, and leaves with one of the surface's halogen atoms", "what_changes": "the surface", "here": "amorphous SiO₂ with 4.1 F per nm²"}, {"series": "On amorphous SiO₂ with 4.1 F per nm², GaL₃ hands one L to one Si atom, and leaves with one of the surface's halogen atoms", "what_changes": "the ligand L", "here": "NMe₂"}], "method": {"slab": "The slab was cut from a glass that the learned potential PET-MAD-S 1.6 quenched from the melt, and that r²SCAN+rVV10 relaxed to zero stress. Its lower part is held, and the cut bonds there are capped with H or OH. That potential chose which silanols to condense, and annealed the top, and r²SCAN+rVV10 then chose among several forms. F took the place of every silanol's OH, and one Si bears two. A search with that potential then led to a lower form of its top, which DFT confirmed and relaxed. For this record DFT relaxed all but the 43 held atoms of the slab's 95 (Si₂₉H₆O₅₄F₆), in a periodic cell of 12.05 by 12.04 Å at 91° (1.45 nm²) that is 27.5 Å high.", "dft": "Plane-wave PAW DFT, with a cutoff of 570 eV (around which the plane waves fade out), the Γ point alone, Gaussian smearing of 0.02 eV and a dipole correction. Each gas is one molecule in a box, at the same cutoff. Structures were converged on r²SCAN+rVV10's own forces, to 0.03 eV/Å unless a doubt says otherwise, by our optimiser, in which a learned potential only chooses the next point. Each energy is then a single point with a search for lower electronic states, magnetic ones included. The values in HSE06-D3(BJ), rev-vdW-DF2, RPBE and ωB97M-V are such single points on r²SCAN+rVV10's structures, and not those methods' own minima or saddles. RPBE has no dispersion term, so can put a state that dispersion binds, as it does a large adsorbed molecule, far too high.", "search": "Paths were searched with the potential PET-MAD (PET-MAD-S 1.6, learned from r²SCAN without spin), with D3(BJ) added. From 3 choices of reacting atoms it relaxed 336 poses with the bonds half made, tried to climb from 65 of them to saddles, and drove the bonds from 30 other starts, and found 8 paths, repeats included. 3 of the lowest paths were then tried in the DFT run that was kept. The record gives one that runs downhill from the gas if there is one, and otherwise the lowest, preferring those without side reactions. Each saddle has a negative curvature in DFT, and was followed down on both sides. A lower path, or another reaction altogether, may exist. Any barrier between the gas and the path's start wasn't searched for in DFT. Where a path's products lie above its saddle, it was ranked mostly by their energy in the potential. The potential also searched for deeper bound states, from about 30 starts in which the ligand had already passed. By the potential, none was deep enough for its rise to the products to exceed the path's largest.", "zero_point_terms": "They are harmonic, from the vibrations of 17 atoms at and around the reacting bonds, with all the others held. None is given for a value whose free molecule isn't wholly among those atoms.", "warnings": "The optimiser's points go through the program's interface for dynamics, which can warn of a trajectory's energy whenever the search jumps to an unrelated structure. A real change of electronic state at a given structure shows against its single point, and is then listed as a doubt."}, "known_errors": ["This sort missed our check against the temperatures at which chlorosilanes begin to exchange Cl for F on fluoride powders, which tests only an order. Over 14 cases, the path's highest point over the free reagent in r²SCAN+rVV10 put 16 of 22 like pairs (73%) in the measured order, where the mark was 75% and chance gives 50%. No other reagent or sort of surface was tested. Si(CH₃)₄, which doesn't react, lay above SiCl₄ on 5 of the 5 fluorides that have both values, where the mark was 5 of 6. No single step's measured barrier was found.", "A search with twice the effort and another seed led DFT to a highest saddle or a product over 0.1 eV lower in 8 of 28 repeated cases (by up to 1.19 eV), and to another sort of outcome in 3. On bare oxides alone, it found a lower one in 4 of 7. A finer k-mesh changed 14 cases' energies by 0.003 eV on average (0.4% of their mean size), and by at most 0.01.", "Molecules and crystals passed our check of the changes between like cases, against measured or tabulated enthalpies, which include the vibrations that these energies lack. r²SCAN+rVV10's mean errors, with their shares of the enthalpies' mean size, were 0.17 eV (5%) for 19 sublimations of halides, 0.10 eV (9%) for 13 gaseous dimers and adducts, 0.31 eV (33%) for 9 gas reactions that each exchange two to four F for Cl (half of it from InF₃ alone) and 0.33 eV (35%) for 4 reactions that form gaseous acetylacetonates. In the first two groups its values mostly lie above the enthalpies. On r²SCAN+rVV10's structures the four shares were 4, 8, 50 and 52% in HSE06-D3(BJ); 11, 10, 39 and 46% in rev-vdW-DF2; 43, 42, 41 and 53% in RPBE; 4, 5, 35 and 24% in ωB97M-V.", "Energies are electronic ones, extrapolated to no smearing, with no zero-point, thermal or entropy terms and no spin–orbit coupling. They hold for this slab and coverage, and the slab's size wasn't varied for this case."], "doubts": ["Some of these results are doubtful; see the notes after them."], "reacting_bonds": {"site_and_mechanism": "Ga goes to a terminal F of the same Si atom", "bonds_to_form": ["N97–Si75", "Ga96–F90"], "bonds_to_break": ["Ga96–N97"], "bonds_free_to_break_or_stay": ["F90–Si75"]}, "outcome": "Three saddles were found on the path. The step's largest rise is from intermediate 3 to the products apart.", "values": [{"quantity": "barrier", "definition": "The energy of saddle 3 less that of intermediate 3. It's the path's largest rise from a minimum to a later saddle. Each method takes its own largest such value, among the sound states that it calculated, so in RPBE it's from intermediate 1 to saddle 2.", "eV": {"r²SCAN+rVV10": 0.66, "HSE06-D3(BJ)": 0.62, "rev-vdW-DF2": 0.53, "RPBE": 0.88, "ωB97M-V": 0.67}, "agreement": "The slab's 4 methods with dispersion span 0.14 eV, or 21% of r²SCAN+rVV10's value.", "zero_point_term_to_add_eV": {"r²SCAN+rVV10": -0.03}}, {"quantity": "saddle's energy from the gas", "definition": "The energy of saddle 1 less that of the reactants apart. It's negative where the saddle lies below the gas's level. Each method takes its own largest such value, among the sound states that it calculated, so in RPBE it's from the reactants apart to saddle 2.", "eV": {"r²SCAN+rVV10": -0.23, "HSE06-D3(BJ)": -0.19, "rev-vdW-DF2": -0.11, "RPBE": 1.27, "ωB97M-V": -0.27}, "agreement": "The slab's 4 methods with dispersion agree on the sign, and span 0.16 eV, or 70% of r²SCAN+rVV10's value. RPBE, without dispersion, has the opposite sign to r²SCAN+rVV10."}, {"quantity": "reverse barrier", "definition": "The energy of saddle 1 less that of intermediate 3. It's the largest such rise on the way back from the path's end. Another of the path's saddles or minima, which is less sure or has reacted further, would give 0.95 eV in RPBE.", "eV": {"r²SCAN+rVV10": 1.0, "HSE06-D3(BJ)": 1.0, "rev-vdW-DF2": 0.88, "RPBE": 0.53, "ωB97M-V": 1.03}, "agreement": "The slab's 4 methods with dispersion span 0.15 eV, or 15% of r²SCAN+rVV10's value.", "zero_point_term_to_add_eV": {"r²SCAN+rVV10": -0.01}}, {"quantity": "largest rise", "definition": "Each method's own largest rise from one state to a later one, between the reactants and the products, among the states that it calculated. In r²SCAN+rVV10 it's from intermediate 3 to the products apart.", "eV": {"r²SCAN+rVV10": 1.25, "HSE06-D3(BJ)": 1.15, "rev-vdW-DF2": 0.96, "RPBE": 1.27, "ωB97M-V": 1.27}, "agreement": "The slab's 4 methods with dispersion span 0.31 eV, or 25% of r²SCAN+rVV10's value."}, {"quantity": "adsorption energy", "definition": "The energy of intermediate 3 less that of the reactants apart. It's negative where the gas binds. That state is a chemically bound adduct, with Ga96–F90 formed. Only places near the reacting sites were searched.", "eV": {"r²SCAN+rVV10": -1.23, "HSE06-D3(BJ)": -1.19, "rev-vdW-DF2": -0.98, "RPBE": 0.59, "ωB97M-V": -1.3}, "agreement": "The slab's 4 methods with dispersion agree on the sign, and span 0.32 eV, or 26% of r²SCAN+rVV10's value. RPBE, without dispersion, has the opposite sign to r²SCAN+rVV10."}, {"quantity": "reaction energy", "definition": "The energy of the products apart less that of the reactants apart. It's negative where the step releases energy. The surface after was relaxed from this path's end, and may not be in its lowest form.", "eV": {"r²SCAN+rVV10": 0.02, "HSE06-D3(BJ)": -0.04, "rev-vdW-DF2": -0.02, "RPBE": -0.01, "ωB97M-V": -0.03}, "agreement": "The slab's 4 methods with dispersion lie on both sides of zero, and span 0.06 eV."}, {"quantity": "reaction energy before anything leaves, with further reactions", "definition": "The energy of the path's end less that of the reactants apart. It isn't that of the equation as written, since other bonds have changed too (in the path's end, Si74–F94 parted).", "eV": {"r²SCAN+rVV10": -1.01, "HSE06-D3(BJ)": -0.97, "rev-vdW-DF2": -0.79, "RPBE": 0.32, "ωB97M-V": -1.05}, "agreement": "The slab's 4 methods with dispersion agree on the sign, and span 0.26 eV, or 26% of r²SCAN+rVV10's value. RPBE, without dispersion, has the opposite sign to r²SCAN+rVV10."}, {"quantity": "desorption energy of what leaves, with further reactions", "definition": "The energy of the products apart less that of the path's end. It includes the surface's relaxation afterwards, and no barrier to it was searched for. It isn't that of the equation as written, since other bonds have changed too (in the path's end, Si74–F94 parted).", "eV": {"r²SCAN+rVV10": 1.03, "HSE06-D3(BJ)": 0.92, "rev-vdW-DF2": 0.77, "RPBE": -0.33, "ωB97M-V": 1.02}, "agreement": "The slab's 4 methods with dispersion agree on the sign, and span 0.26 eV, or 25% of r²SCAN+rVV10's value. RPBE, without dispersion, has the opposite sign to r²SCAN+rVV10."}], "rate_constants": {"about": "log₁₀ of rates in s⁻¹ over one saddle at one site, by harmonic transition-state theory. Each takes its method's energies, and r²SCAN+rVV10's quantum vibrations of the atoms that the zero-point terms cover, with those under 50 cm⁻¹ raised to that. The spread is that of the methods with dispersion. It isn't the whole error, since tunnelling, other paths, anharmonic motion and the other atoms' entropy are left out. None is given where a barrier is too low for the theory, or from a molecule that the method binds by under 3kT. They haven't been checked against measurements, and aren't rates of growth or etching.", "tables": [{"of": "Backwards from intermediate 3 over saddle 1. The molecule can desorb instead, so this doesn't rank gases by how readily they react.", "rates": [{"celsius": 150, "log10_per_second": {"r²SCAN+rVV10": 0.6, "HSE06-D3(BJ)": 0.6, "rev-vdW-DF2": 2.1, "RPBE": null, "ωB97M-V": 0.3}, "spread_in_decades": 1.8}, {"celsius": 250, "log10_per_second": {"r²SCAN+rVV10": 2.9, "HSE06-D3(BJ)": 2.9, "rev-vdW-DF2": 4.0, "RPBE": null, "ωB97M-V": 2.6}, "spread_in_decades": 1.4}, {"celsius": 350, "log10_per_second": {"r²SCAN+rVV10": 4.4, "HSE06-D3(BJ)": 4.4, "rev-vdW-DF2": 5.4, "RPBE": null, "ωB97M-V": 4.2}, "spread_in_decades": 1.2}]}]}, "notes": ["Where two minima follow each other on the path, the saddle between them wasn't located. They can differ in conformation or in bonding.", "The first search's path had its top at -0.28 eV from the reactants apart in r²SCAN+rVV10, and a saddle at which none of the step's bonds was clearly changing. So the search was repeated from another seed. This record gives the second path. The first's reaction energy is +0.02 eV."], "states": {"about": "All of these are r²SCAN+rVV10's, unless a key names another method. An atom's number is its place in the cell, and a bonded neighbour is any atom within about 1.3 times the sum of the covalent radii, which at a saddle can be a mere contact. Energies count from the surface before the step, with any arriving gas far away. An imaginary wavenumber is from DFT's curvature along a direction that the optimiser's model gave, so its size is a lower limit. A slab's gap and edges are those of the whole thin slab at its k-points, surface states and underside included, so they aren't the material's own. Where a molecule has no bound empty level, its LUMO is a state of its box. The dipole is the whole cell's, and is positive where its positive end is on top.", "in_order": [{"state": "the surface before the step", "is": "a minimum", "lengths_Å": {"F90–Si75": 1.56}, "bonded_neighbours_Å": {"Si75": "F90 1.56, O89 1.61, O80 1.61, O73 1.61", "F90": "Si75 1.56"}, "bader_charges_e": {"Si75": 3.37, "F90": -0.85}, "gap_eV": {"r²SCAN+rVV10": 6.57, "HSE06-D3(BJ)": 7.71}, "band_edges_from_the_vacuum_eV": {"r²SCAN+rVV10": {"highest_filled": -9.01, "lowest_empty": -2.44}, "HSE06-D3(BJ)": {"highest_filled": -9.99, "lowest_empty": -2.28}}, "dipole_e_Å": -1.03}, {"state": "the arriving gas", "is": "a molecule of GaC₆H₁₈N₃", "lengths_Å": {"Ga96–N97": 1.81}, "bonded_neighbours_Å": {"Ga96": "N97 1.81, N106 1.81, N115 1.81", "N97": "C99 1.44, C98 1.44, Ga96 1.81"}, "bader_charges_e": {"Ga96": 1.65, "N97": -1.27}, "homo_lumo_gap_eV": {"r²SCAN+rVV10": 4.29, "HSE06-D3(BJ)": 4.8}}, {"state": "the path's start", "is": "a minimum", "energy_eV": -0.45, "lengths_Å": {"N97–Si75": 4.23, "Ga96–F90": 2.8, "Ga96–N97": 1.82, "F90–Si75": 1.57}}, {"state": "intermediate 1", "is": "a minimum", "energy_eV": -0.57, "lengths_Å": {"N97–Si75": 3.91, "Ga96–F90": 2.88, "Ga96–N97": 1.83, "F90–Si75": 1.57}, "bonded_neighbours_Å": {"Si75": "F90 1.57, O80 1.61, O89 1.61, O73 1.61", "F90": "Si75 1.57", "Ga96": "N106 1.82, N115 1.82, N97 1.83", "N97": "C98 1.45, C99 1.45, Ga96 1.83"}, "bader_charges_e": {"Si75": 3.38, "F90": -0.87, "Ga96": 1.67, "N97": -1.26}, "gap_eV": {"r²SCAN+rVV10": 2.39, "HSE06-D3(BJ)": 3.19}, "dipole_e_Å": -0.95}, {"state": "saddle 1", "is": "a saddle", "energy_eV": -0.23, "lengths_Å": {"N97–Si75": 2.54, "Ga96–F90": 2.63, "Ga96–N97": 1.89, "F90–Si75": 1.6}, "angles_deg": {"Ga96–N97–Si75": 102, "F90–Si75–N97": 71, "N97–Ga96–F90": 65, "Si75–F90–Ga96": 108}, "imaginary_wavenumber_per_cm": 101, "bonded_neighbours_Å": {"Si75": "F90 1.60, O89 1.63, O80 1.63, O73 1.66", "F90": "Si75 1.60", "Ga96": "N115 1.81, N106 1.82, N97 1.89", "N97": "C99 1.46, C98 1.47, Ga96 1.89"}, "bader_charges_e": {"Si75": 3.35, "F90": -0.88, "Ga96": 1.66, "N97": -1.21}, "gap_eV": {"r²SCAN+rVV10": 2.93, "HSE06-D3(BJ)": 3.74}, "dipole_e_Å": -0.56}, {"state": "intermediate 2", "is": "a minimum", "energy_eV": -0.96, "lengths_Å": {"N97–Si75": 1.83, "Ga96–F90": 1.96, "Ga96–N97": 2.05, "F90–Si75": 1.93}}, {"state": "intermediate 3", "is": "a minimum", "energy_eV": -1.23, "lengths_Å": {"N97–Si75": 1.75, "Ga96–F90": 1.81, "Ga96–N97": 2.23, "F90–Si75": 2.86}, "bonded_neighbours_Å": {"Si75": "O89 1.61, O73 1.61, O80 1.63, N97 1.75", "F90": "Ga96 1.81", "Ga96": "F90 1.81, N106 1.83, N115 1.83, N97 2.23", "N97": "C99 1.49, C98 1.49, Si75 1.75, Ga96 2.23"}, "bader_charges_e": {"Si75": 3.32, "F90": -0.78, "Ga96": 1.81, "N97": -1.5}, "gap_eV": {"r²SCAN+rVV10": 2.82, "HSE06-D3(BJ)": 3.68}, "dipole_e_Å": -0.34}, {"state": "saddle 2", "is": "a saddle", "energy_eV": -0.63, "lengths_Å": {"N97–Si75": 1.7, "Ga96–F90": 1.76, "Ga96–N97": 4.06, "F90–Si75": 4.39}, "angles_deg": {"Ga96–N97–Si75": 104, "F90–Si75–N97": 77, "N97–Ga96–F90": 87, "Si75–F90–Ga96": 91}, "imaginary_wavenumber_per_cm": 42, "bonded_neighbours_Å": {"Si75": "O73 1.62, O89 1.62, O80 1.63, N97 1.70", "F90": "Ga96 1.76", "Ga96": "F90 1.76, N106 1.78, N115 1.87", "N97": "C98 1.46, C99 1.46, Si75 1.70"}, "bader_charges_e": {"Si75": 3.33, "F90": -0.75, "Ga96": 1.76, "N97": -1.55}, "gap_eV": {"r²SCAN+rVV10": 4.0, "HSE06-D3(BJ)": 4.88}, "dipole_e_Å": -0.11, "other_bonds_since_the_reactants": "Si74–N115 formed"}, {"state": "intermediate 4", "is": "a minimum", "energy_eV": -0.65, "lengths_Å": {"N97–Si75": 1.69, "Ga96–F90": 1.76, "Ga96–N97": 4.24, "F90–Si75": 4.46}, "other_bonds_since_the_reactants": "Si74–N115 formed"}, {"state": "saddle 3", "is": "a saddle", "energy_eV": -0.57, "lengths_Å": {"N97–Si75": 1.69, "Ga96–F90": 1.75, "Ga96–N97": 4.48, "F90–Si75": 4.9}, "angles_deg": {"Ga96–N97–Si75": 111, "F90–Si75–N97": 71, "N97–Ga96–F90": 84, "Si75–F90–Ga96": 94}, "imaginary_wavenumber_per_cm": 34, "bonded_neighbours_Å": {"Si75": "O89 1.62, O73 1.62, O80 1.63, N97 1.69", "F90": "Ga96 1.75", "Ga96": "F90 1.75, F94 2.27, N106 1.79, N115 1.92", "N97": "C98 1.45, C99 1.46, Si75 1.69"}, "bader_charges_e": {"Si75": 3.33, "F90": -0.74, "Ga96": 1.81, "N97": -1.56}, "gap_eV": {"r²SCAN+rVV10": 4.01, "HSE06-D3(BJ)": 4.92}, "dipole_e_Å": 0.02, "other_bonds_since_the_reactants": "Si74–N115 and F94–Ga96 formed"}, {"state": "the path's end", "is": "a minimum", "energy_eV": -1.01, "lengths_Å": {"N97–Si75": 1.68, "Ga96–F90": 1.77, "Ga96–N97": 5.98, "F90–Si75": 6.31}, "bonded_neighbours_Å": {"Si75": "O89 1.62, O73 1.63, O80 1.63, N97 1.68", "F90": "Ga96 1.77", "Ga96": "F94 1.77, F90 1.77, N106 1.83, N115 2.08", "N97": "C98 1.45, C99 1.46, Si75 1.68"}, "bader_charges_e": {"Si75": 3.33, "F90": -0.76, "Ga96": 1.92, "N97": -1.57}, "gap_eV": {"r²SCAN+rVV10": 3.34, "HSE06-D3(BJ)": 4.24}, "dipole_e_Å": -0.29, "other_bonds_since_the_reactants": "Si74–N115 and F94–Ga96 formed, and Si74–F94 parted"}, {"state": "the surface after the step", "is": "a minimum", "lengths_Å": {"N97–Si75": 1.68}, "bonded_neighbours_Å": {"Si75": "O89 1.62, O73 1.63, O80 1.63, N97 1.68", "N97": "C98 1.45, C99 1.46, Si75 1.68"}, "bader_charges_e": {"Si75": 3.33, "N97": -1.58}, "gap_eV": {"r²SCAN+rVV10": 4.03, "HSE06-D3(BJ)": 4.94}, "band_edges_from_the_vacuum_eV": {"r²SCAN+rVV10": {"highest_filled": -5.95, "lowest_empty": -1.92}, "HSE06-D3(BJ)": {"highest_filled": -6.68, "lowest_empty": -1.75}}, "dipole_e_Å": -0.6}, {"state": "the leaving gas", "is": "a molecule of GaC₄H₁₂N₂F", "lengths_Å": {"Ga96–F90": 1.76}, "bonded_neighbours_Å": {"F90": "Ga96 1.76", "Ga96": "F90 1.76, N115 1.79, N106 1.79"}, "bader_charges_e": {"F90": -0.75, "Ga96": 1.75}, "homo_lumo_gap_eV": {"r²SCAN+rVV10": 4.14, "HSE06-D3(BJ)": 4.94}}]}, "structures": {"about": "Positions in Å of the reacting groups and the atoms that hold them, with the vacuum along +z. The minima and saddles are r²SCAN+rVV10's. The slab is periodic in its plane, so two bonded atoms may be printed a cell apart.", "the path's start": "O73 2.70 8.72 15.07; Si74 6.99 1.91 14.67; Si75 1.77 7.47 15.50; O80 0.32 8.00 15.95; O89 1.61 6.42 14.30; F90 2.46 6.75 16.71; F94 6.84 2.73 15.99; Ga96 2.08 4.45 18.26; N97 0.83 5.46 19.10; C98 1.15 6.73 19.70; C99 -0.59 5.24 18.99; H100 0.77 6.81 20.73; H101 0.72 7.57 19.13; H102 2.24 6.88 19.74; H103 -1.09 6.00 18.36; H104 -1.08 5.28 19.97; H105 -0.80 4.26 18.56; N106 3.77 4.36 18.89; C107 4.90 4.02 18.05; C108 4.14 4.70 20.24; H109 4.57 3.82 17.03; H110 5.43 3.12 18.42; H111 5.63 4.83 18.01; H112 4.80 5.58 20.27; H113 4.68 3.87 20.73; H114 3.26 4.92 20.84; N115 1.62 3.51 16.77; C116 0.45 3.86 16.01; C117 2.19 2.24 16.37; H118 -0.40 3.18 16.19; H119 0.65 3.83 14.93; H120 0.11 4.87 16.26; H121 1.46 1.42 16.45; H122 3.05 1.99 17.00; H123 2.53 2.27 15.32", "saddle 1": "O73 2.56 8.63 14.91; Si74 6.99 1.87 14.68; Si75 1.76 7.35 15.59; O80 0.35 8.06 15.99; O89 1.53 6.28 14.39; F90 2.94 6.93 16.59; F94 6.80 2.69 16.00; Ga96 2.36 4.57 17.59; N97 0.87 5.69 17.29; C98 0.60 6.56 18.45; C99 -0.36 4.97 16.97; H100 0.29 5.99 19.34; H101 -0.21 7.26 18.21; H102 1.48 7.15 18.71; H103 -1.15 5.68 16.68; H104 -0.75 4.39 17.82; H105 -0.20 4.28 16.14; N106 3.56 4.74 18.94; C107 4.96 4.47 18.65; C108 3.42 5.58 20.11; H109 5.06 3.88 17.74; H110 5.43 3.91 19.47; H111 5.53 5.40 18.51; H112 3.85 6.58 19.98; H113 3.93 5.12 20.97; H114 2.37 5.69 20.39; N115 2.51 3.06 16.60; C116 2.05 2.87 15.25; C117 3.30 1.93 17.08; H118 1.45 1.96 15.16; H119 2.89 2.79 14.54; H120 1.44 3.72 14.93; H121 2.72 1.00 16.98; H122 3.55 2.06 18.13; H123 4.23 1.80 16.51", "saddle 2": "O73 2.80 8.53 15.17; Si74 6.86 1.98 14.74; Si75 1.78 7.34 15.57; O80 0.35 8.02 15.96; O89 1.47 6.36 14.32; F90 5.65 6.01 13.98; F94 7.23 2.58 16.18; Ga96 5.94 5.03 15.41; N97 2.40 6.41 16.84; C98 3.25 6.99 17.88; C99 1.51 5.39 17.38; H100 3.87 6.21 18.32; H101 2.67 7.46 18.68; H102 3.92 7.74 17.45; H103 0.79 5.80 18.10; H104 2.09 4.61 17.89; H105 0.95 4.91 16.57; N106 6.89 5.73 16.74; C107 7.66 6.95 16.59; C108 7.12 5.08 18.02; H109 7.54 7.36 15.59; H110 8.73 6.75 16.76; H111 7.34 7.71 17.31; H112 6.87 5.76 18.84; H113 8.16 4.77 18.13; H114 6.50 4.19 18.12; N115 5.08 3.38 15.19; C116 4.10 3.48 14.09; C117 4.39 2.89 16.39; H118 3.29 4.17 14.35; H119 3.66 2.50 13.91; H120 4.57 3.84 13.18; H121 3.56 3.55 16.67; H122 5.08 2.80 17.23; H123 3.97 1.90 16.19", "saddle 3": "O73 2.79 8.60 15.17; Si74 6.88 2.07 14.73; Si75 1.80 7.37 15.57; O80 0.35 8.01 15.94; O89 1.56 6.37 14.32; F90 6.28 5.84 14.30; F94 7.72 2.95 15.91; Ga96 6.48 4.84 15.73; N97 2.46 6.47 16.85; C98 3.30 7.05 17.88; C99 1.68 5.34 17.32; H100 4.03 6.31 18.22; H101 2.72 7.37 18.75; H102 3.85 7.90 17.49; H103 0.98 5.62 18.12; H104 2.34 4.57 17.73; H105 1.10 4.89 16.51; N106 7.11 5.67 17.20; C107 7.70 6.99 17.09; C108 7.53 4.95 18.38; H109 7.45 7.45 16.13; H110 8.80 6.94 17.17; H111 7.33 7.64 17.89; H112 7.25 5.51 19.28; H113 8.62 4.81 18.41; H114 7.07 3.97 18.44; N115 5.42 3.28 15.43; C116 4.31 3.55 14.50; C117 4.87 2.73 16.70; H118 3.61 4.27 14.94; H119 3.76 2.62 14.29; H120 4.70 3.96 13.57; H121 4.22 3.46 17.18; H122 5.68 2.47 17.38; H123 4.29 1.83 16.48", "the path's end": "O73 2.77 8.61 15.15; Si74 6.98 1.90 14.67; Si75 1.78 7.38 15.57; O80 0.33 8.04 15.95; O89 1.49 6.39 14.31; F90 7.77 5.43 15.31; F94 9.43 3.22 16.56; Ga96 8.03 4.29 16.64; N97 2.46 6.47 16.81; C98 3.24 7.05 17.88; C99 1.85 5.19 17.17; H100 4.04 6.36 18.17; H101 2.63 7.24 18.78; H102 3.70 7.98 17.57; H103 1.18 5.29 18.03; H104 2.63 4.47 17.44; H105 1.28 4.78 16.34; N106 7.54 4.95 18.28; C107 7.11 6.33 18.37; C108 8.23 4.50 19.47; H109 6.64 6.66 17.45; H110 7.95 7.02 18.57; H111 6.39 6.46 19.19; H112 7.55 4.52 20.34; H113 9.10 5.13 19.72; H114 8.59 3.48 19.35; N115 6.63 2.83 16.13; C116 5.35 3.58 16.00; C117 6.57 1.93 17.32; H118 5.20 4.17 16.90; H119 4.51 2.89 15.87; H120 5.41 4.25 15.14; H121 6.36 2.54 18.20; H122 7.53 1.43 17.44; H123 5.77 1.19 17.20"}, "notes_on_the_results": {"doubts": ["This is one patch of 1.5 nm² of one glass, whose sites differ from each other and from other patches'. It has strained small rings, and hollows about 5 Å deep. Its highest filled level lies at its back.", "By the path's end, Si74–F94 parted too. The equation doesn't show that, and the energies include it.", "Another proposed path, which might be lower, came to nothing in DFT. The path has a hump, at which no saddle was found.", "In intermediate 3 a ligand has all but passed to the reacting atom, so the adsorption energy includes most of its transfer.", "At saddle 3 none of the step's own bonds is clearly forming or breaking: each is either well beyond a bond's length or little changed by the unstable mode, in which F94 moves most. So it's either a very loose saddle or that of another motion on the way, such as a group's turning. Values that rest on it are this path's, and a better path may lie lower."]}, "run_times": ["search for a molecule's low forms with the learned potential OrbMol-v2, 2 runs (20 to 28 atoms): 96 to 105 s each on 8 vCPUs (AMD EPYC, Intel Xeon).", "search for the step's paths with the learned potential PET-MAD and D3(BJ), 2 runs (123 atoms): 6,384 to 7,839 s each on 16 vCPUs (AMD EPYC, Intel Xeon).", "r²SCAN+rVV10 relaxation, with the learned potential PET-MAD choosing the steps, 11 runs (95 to 123 atoms): 51 to 285 s each on 16 vCPUs (AMD EPYC, AMD EPYC 9755, Intel Xeon).", "r²SCAN+rVV10 single point, with a search for lower electronic states, 30 runs (95 to 123 atoms): 53 to 243 s each on 16 vCPUs (AMD EPYC, AMD EPYC 9755, Intel Xeon, Intel Xeon 6975P-C).", "r²SCAN+rVV10 relaxation of a molecule in the DFT code, with the learned potential PET-MAD choosing the steps (28 atoms): 31 s on 16 vCPUs (AMD EPYC).", "r²SCAN+rVV10 single point of a molecule in the DFT code, with a search for lower electronic states, 3 runs (20 to 28 atoms): 36 to 55 s each on 16 vCPUs (AMD EPYC, Intel Xeon).", "r²SCAN+rVV10 search for saddles and their ends in the DFT code, with the learned potential PET-MAD choosing the steps, 2 runs (123 atoms): 6,907 to 11,257 s each on 16 vCPUs (AMD EPYC, Intel Xeon).", "r²SCAN+rVV10 relaxation of a molecule in the DFT code, with the learned potential PET-MAD choosing the steps, 3 runs (20 atoms): 36 to 90 s each on 8 vCPUs (AMD EPYC, AMD EPYC 9755, Intel Xeon).", "r²SCAN+rVV10 single point of a molecule in the DFT code, with a search for lower electronic states, 3 runs (20 atoms): 37 to 143 s each on 8 vCPUs (AMD EPYC, Intel Xeon).", "rev-vdW-DF2 single point of a molecule in the DFT code, with a search for lower electronic states, 3 runs (20 to 28 atoms): 24 to 44 s each on 16 vCPUs (AMD EPYC, Intel Xeon).", "RPBE single point of a molecule in the DFT code, with a search for lower electronic states, 3 runs (20 to 28 atoms): 15 to 16 s each on 16 vCPUs (AMD EPYC).", "HSE06-D3(BJ) single point of a molecule in the DFT code, with a search for lower electronic states, 3 runs (20 to 28 atoms): 10 to 15 s each on one H200.", "ωB97M-V single point of a molecule in the DFT code, with a search for lower electronic states, 3 runs (20 to 28 atoms): 16 to 29 s each on one H200.", "rev-vdW-DF2 single point of a molecule in the DFT code, with a search for lower electronic states, 2 runs (20 atoms): 43 s each on 8 vCPUs (AMD EPYC, AMD EPYC 9755).", "RPBE single point of a molecule in the DFT code, with a search for lower electronic states, 2 runs (20 atoms): 35 to 54 s each on 8 vCPUs (AMD EPYC 9755, Intel Xeon).", "HSE06-D3(BJ) single point of a molecule in the DFT code, with a search for lower electronic states, 2 runs (20 atoms): 14 to 16 s each on one H100.", "ωB97M-V single point of a molecule in the DFT code, with a search for lower electronic states, 2 runs (20 atoms): 19 to 24 s each on one H100.", "rev-vdW-DF2 single point, with a search for lower electronic states, 3 runs (95 to 103 atoms): 32 to 52 s each on 16 vCPUs (AMD EPYC).", "RPBE single point, with a search for lower electronic states, 3 runs (95 to 103 atoms): 28 to 45 s each on 16 vCPUs (AMD EPYC, Intel Xeon).", "HSE06-D3(BJ) single point, with a search for lower electronic states, 2 runs (95 atoms): 13 s each on one H200.", "ωB97M-V single point, with a search for lower electronic states, 2 runs (95 atoms): 22 to 24 s each on one H200.", "rev-vdW-DF2 single points on 8 structures in the DFT code, with a search for lower electronic states (123 atoms): 483 s on 16 vCPUs (Intel Xeon).", "RPBE single points on 8 structures in the DFT code, with a search for lower electronic states (123 atoms): 251 s on 16 vCPUs (AMD EPYC).", "HSE06-D3(BJ) single points on 8 structures in the DFT code, with a search for lower electronic states (123 atoms): 126 s on one H100.", "ωB97M-V single points on 8 structures in the DFT code, with a search for lower electronic states (123 atoms): 246 s on one H100.", "r²SCAN+rVV10 force constants by finite differences in the DFT code, 18 runs (28 to 123 atoms): 213 to 2,141 s each on 16 vCPUs (AMD EPYC, AMD EPYC 9755, Intel Xeon, Intel Xeon 6975P-C).", "r²SCAN+rVV10 force constants by finite differences in the DFT code, 2 runs (20 atoms): 175 to 279 s each on 8 vCPUs (AMD EPYC, AMD EPYC 9755).", "rev-vdW-DF2 single points on 7 structures in the DFT code, with a search for lower electronic states (123 atoms): 441 s on 16 vCPUs (Intel Xeon 6975P-C).", "RPBE single points on 7 structures in the DFT code, with a search for lower electronic states (123 atoms): 332 s on 16 vCPUs (AMD EPYC 9755).", "HSE06-D3(BJ) single points on 7 structures in the DFT code, with a search for lower electronic states (123 atoms): 117 s on one H100.", "ωB97M-V single points on 7 structures in the DFT code, with a search for lower electronic states (123 atoms): 236 s on one H100.", "search for bound states with the learned potential PET-MAD and D3(BJ) (123 atoms): 320 s on 16 vCPUs (Intel Xeon).", "search for low forms with the learned potential PET-MAD and D3(BJ) (103 atoms): 1,406 s on 16 vCPUs (Intel Xeon).", "HSE06-D3(BJ) single point, with a search for lower electronic states (103 atoms): 457 s on 16 vCPUs (Intel Xeon).", "ωB97M-V single point, with a search for lower electronic states (103 atoms): 485 s on 16 vCPUs (AMD EPYC).", "r²SCAN+rVV10 relaxation of a molecule in the DFT code, with the learned potential OrbMol-v2 choosing the steps, 2 runs (20 to 28 atoms): 26 to 39 s each on 16 vCPUs (AMD EPYC)."]}